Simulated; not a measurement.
{"formula": "TiMnPt2", "space_group": "Pmmm", "property": "Bader charges", "method": {"name": "r²SCAN, with Bader's analysis of the density", "program": "our DFT code", "known_error": "In our tests on over 100 crystals, our DFT code's and VASP's mean charges of an element differed by 0.01 e in the median, and by about 0.3 e at most, in perchlorates, where our DFT code's match a calculation with all the electrons."}, "notes": ["A Bader charge is not an oxidation state: in a salt it's usually smaller, and in an alloy it also counts how the atoms share the space.", "Our own script averages the atoms' charges, and gives any maximum of the density on a bond between two like atoms of a non-metal or metalloid to those atoms.", "Electrons between the atoms, as in an electride, count as an atom's unless the density has a maximum there.", "The values leave out spin–orbit coupling.", "The remaining notes are on the crystal's structure and ground state.", "r²SCAN can give a metal moments that are too large, or that the real one lacks, and can choose the wrong order."], "caution": "The crystal's structure or ground state is in some doubt; see the notes after the results.", "values": {"mean_charges_e": {"Ti": 1.46, "Mn": 0.84, "Pt": -1.15}, "mean_basin_volumes_Å3": {"Ti": 9.5, "Mn": 10.7, "Pt": 19.8}}, "structure": {"cell": {"a": 2.819, "b": 3.745, "c": 5.664}, "sites": [["Ti", "1a", 0, 0, 0], ["Mn", "1c", 0, 0, 0.5], ["Pt", "2t", 0.5, 0.5, 0.2531]], "relaxed_in": "r²SCAN", "starting_structure": "a calculated one from the Alexandria database"}, "ground_state": {"method": "r²SCAN", "program": "our DFT code", "energy_above_hull_meV_per_atom": 14, "magnetic_order": "antiferromagnetic"}, "notes_on_the_results": {"notes": ["The remaining notes are on the crystal's structure and ground state.", "The crystal's relaxation began in space group P4/mmm with 4 atoms in the primitive cell, and didn't keep that symmetry.", "Against the structure on which the magnetic orders were first compared, the lowest one's relaxation strains the crystal by up to 15.8%."]}, "run_times": {"this_property": ["Our DFT code, r²SCAN single point with Bader charges (8 atoms, 1,600 k-points, spin-polarised): 57 s on 16 vCPUs (Intel Xeon)."]}}